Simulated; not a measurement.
{"formula": "Ca4MgAu", "space_group": "F-43m", "property": "surface energy and work function", "of": {"face": "(1 0 0)", "terminations": ["2 Mg, with Ca at 0.26 Å beneath it as cut", "2 Au, with 2 Ca at 0.19 Å beneath it as cut"]}, "method": {"name": "r²SCAN on a slab", "program": "dft", "known_error": "In our r²SCAN tests, work functions were 0.2 eV too low on average and up to 0.7 (37 faces of 16 crystals), and five elements' mean surface energies within 21% of measurement; compounds' are untested."}, "notes": ["The surface stress is rough: in our test on one face of a metal, it went from 0.8 to 1.9 N/m with the mesh and the thickness.", "The slab's two sides differ, so its energy and stress are their means, and any pair of numbers is in the order of the terminations.", "The slab is bare and stoichiometric. A learned potential (PET-OMat) chose its cut and starting positions, from which r²SCAN relaxed it, with its middle held. A reconstruction may have been missed, and no other thickness was tried.", "The values leave out spin–orbit coupling."], "structure": {"cell": {"a": 14.633}, "sites": [["Ca", "16e", 0.0969, 0.0969, 0.0969], ["Ca", "24f", 0.3094, 0, 0], ["Ca", "24g", 0.5556, 0.25, 0.25], ["Mg", "16e", 0.3273, 0.3273, 0.3273], ["Au", "16e", 0.8902, 0.8902, 0.8902]], "relaxed_in": "r²SCAN", "starting_structure": "a calculated one from the Materials Cloud three-dimensional crystals database, as copied in the data set Massive Atomic Diversity", "slab": {"atoms": 48, "thickness_A": 14.6, "surface_cell": {"a": 10.35, "b": 10.35, "gamma": 90.0}}}, "values": {"mean_surface_energy_J_per_m2": 0.64, "work_function_eV": [3.04, 2.98], "mean_tensile_surface_stress_averaged_over_directions_N_per_m": 0.0, "outer_atoms_move_out_from_slab_middle_A": [{"Mg": -0.31}, {"Au": -0.35}]}, "ground_state": {"method": "r²SCAN", "program": "dft", "energy_above_hull_meV_per_atom": 0, "magnetic_order": "none"}, "notes_on_the_results": {"notes": ["The cut breaks 13.1 Ca–Ca (3.70 to 3.94 Å), 11.2 Ca–Mg (3.58 to 3.72 Å) and 5.6 Ca–Au (3.01 to 3.70 Å) bonds per nm², for the two new faces together.", "Another cut of this face gives 0.66 J/m², as the mean of its two sides.", "Another cut of this face gives 0.7 J/m²."]}, "run_times": {"this_property": ["The learned potential PET-OMat, first guess at the structure, which DFT may not use (24 atoms): 13 s on 4 vCPUs (Intel Xeon).", "The learned potential PET-OMat, screening and relaxations of candidate slabs, 3 runs (at most 112 atoms): from 80 s (1 face) to 4.5 min (8 faces) on 16 vCPUs (AMD EPYC), summing to 7.2 min.", "r²SCAN relaxation in a fixed cell, 7 runs (48 atoms, cell with vacuum): from 63 s (16 k-points, 4 steps) to 2.3 min (16 k-points, 5 steps) on 16 vCPUs (AMD EPYC), summing to 11 min.", "r²SCAN single point, 10 runs: from 62 s (48 atoms, 36 k-points, cell with vacuum) to 2.7 min (24 atoms, 312 k-points) on 16 vCPUs (AMD EPYC), summing to 17 min.", "Together these used 9.4 vCPU-hours.", "These runs were for 7 cuts of its faces together."]}}